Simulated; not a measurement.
{"formula": "ZrS3", "space_group": "P2_1/m", "property": "point defect", "of": {"defect": "F on S's site", "site": ["S", "2e", 0.7375, 0.25, 0.4456]}, "method": {"name": "DD-RSH-CAM supercell at one k-point, with the atoms held where r²SCAN+rVV10 left them after a search in PBEsol, and corrected for its size", "program": "VASP 6.6.1, with our DFT code for the band gap and the permittivities, and pydefect 0.10.1 for the correction", "known_error": "Seventeen donors' levels were 0.19 eV from measured ones on average, but the six deeper than 0.1 eV were 0.4 off and the worst 1.7."}, "notes": ["A DX centre isn't ruled out, since the search has missed that deep state of charge −1 in other such donors. Only the nearest neighbours are listed, so longer bonds may be left out.", "A shallow level's depth isn't the hybrid's own, since the model takes its mass and permittivity from the study in r²SCAN.", "The remaining notes are on the crystal's structure and ground state.", "The gap in r²SCAN+rVV10 is typically 20 to 30% too narrow, by our tests."], "caution": "Some of these results are doubtful; see the notes after them.", "structure": {"cell": {"a": 5.147, "b": 3.637, "c": 9.014, "beta": 97.38}, "sites": [["Zr", "2e", 0.2153, 0.25, 0.3453], ["S", "2e", 0.0274, 0.25, 0.8285], ["S", "2e", 0.626, 0.25, 0.8317], ["S", "2e", 0.7375, 0.25, 0.4456]], "relaxed_in": "r²SCAN+rVV10", "starting_structure": "a calculated one from the Materials Project"}, "values": {"host_band_gap_eV": 2.24, "stable_charges": [1, 0], "transition_levels": [{"charges": "+1/0", "above_valence_band_eV": 2.12, "below_conduction_band_eV": 0.12, "kind": "shallow donor"}]}, "ground_state": {"method": "r²SCAN+rVV10", "program": "our DFT code", "energy_above_hull_meV_per_atom": 0, "magnetic_order": "none"}, "notes_on_the_results": {"notes": ["Charges from +1 to −1 were calculated, in a supercell of 48 atoms whose images lie 9.8 Å apart. There, at one mean-value k-point, away from Γ, VASP relaxed ten defect structures with PBEsol, and then, with r²SCAN+rVV10, the best at each charge that the defect held. A relaxation stops, often at its first step in the second functional, once it is predicted to gain under 4 meV more in the first or 8 meV in the second, and that gain is counted. One that runs out of steps may have up to 50 meV left. The size correction (after Kumagai and Oba) uses a static permittivity of 6.0 to 15.4 by axis. Of three sites it is on the one that is lowest at a charge of +1, by 0.76 and 0.78 eV in PBEsol. Its other charges were started only there, and on another site its levels may differ.", "VASP then ran DD-RSH-CAM on two of the defect's structures and on the perfect cell, with the atoms held. Those are the states that were stable in r²SCAN or might become so, and the hybrid hasn't tested any other charge. The valence-band top is the perfect cell's highest level, moved by r²SCAN's step from its k-point to the true top, and the gap of 2.2 eV is DD-RSH-CAM's by our DFT code. DD-RSH-CAM's share of exact exchange falls from 100% at short range to 14% at long range, which is the inverse of the crystal's electronic permittivity, and is half way between at 0.4 Å. Where a band edge is made of d levels whose shell isn't full, DD-RSH-CAM's gap can be far too wide: by 1 to 3 eV in the monoxides from MnO to NiO (Liu et al., 2020, J. Phys.: Condens. Matter 32, 015502). In our tests it is 0.7 eV too wide in TiO₂, whose shell is empty, and in LiCoO₂, whose cobalt has no moment, it is 6.5 eV where HSE06 gives 4.2.", "As the Fermi level rises through the gap, the defect's charge goes from +1 to 0. (+1/0) is shallow: no deeper state of its electron was found, and a hydrogen-like model with a calculated band mass of 0.8 free-electron masses binds it by roughly 0.12 eV. No negative state was found to be stable in the gap.", "Counting from the valence-band top, the study from r²SCAN+rVV10's energies, in HSE06's gap of 2.0 eV, has (+1/0) shallow, about 0.12 eV from the conduction-band bottom by a hydrogen-like model.", "At a charge of +1, it has 3 Zr at 2.27 to 2.89 Å, where S had 4 Zr at 2.61 to 2.73 Å, and lies 0.5 Å off the site.", "In DD-RSH-CAM some of the charge is in a band at a charge of 0, so that state is left out.", "These further numbers aren't settled. A state at a charge of 0 isn't counted, since some of the charge is in a band. If it is counted, then by DD-RSH-CAM's own states, at +1 and 0, (+1/0) lies 0.04 eV below the conduction-band bottom. The energy of so spread an electron depends on the cell. At its one k-point, the perfect crystal's lowest empty level lies 0.36 eV above the conduction-band bottom, and the electron gains up to 0.26 eV by exchange with itself."]}, "run_times": {"this_property": ["Our DFT code, r²SCAN DFPT permittivity and Born charges with their ground state (8 atoms, 96 k-points, 96-point k-mesh for the density and further k-points of its own for the field's response): 12 s on 16 vCPUs (AMD EPYC).", "Our DFT code, RPA@r²SCAN dielectric matrix at one q-point with its ground state (8 atoms, 4 k-points, 698 empty bands, 150 eV screening cutoff): 10 s on 16 vCPUs (AMD EPYC).", "Our DFT code, DD-RSH-CAM single point (8 atoms, 96 k-points): 78 s on 16 vCPUs (Intel Xeon).", "Our DFT code, DD-RSH-CAM's screened stand-in single point with band energies (8 atoms, 96 k-points, bands at 3 k-points): 61 s on 16 vCPUs (AMD EPYC).", "Our DFT code, r²SCAN single point, 2 runs (8 atoms): 8 s (60 k-points) and 21 s (210 k-points) on 4 vCPUs (Intel Xeon).", "Our DFT code, r²SCAN single point with band energies, 4 runs (8 atoms): from 9 s (60 k-points, bands at 125 k-points) to 20 s (120 k-points, bands at 4 k-points) on 4 vCPUs (Intel Xeon), summing to 58 s.", "Our DFT code, HSE06 single point with band energies (8 atoms, 96 k-points, bands at 3 k-points): 46 s on 16 vCPUs (AMD EPYC).", "Our DFT code, r²SCAN DFPT Γ-point phonons, permittivity and Born charges with their ground state (8 atoms, 96 k-points, 96-point k-mesh for the density and further k-points of its own for the field's response): 16 s on 16 vCPUs (AMD EPYC).", "pydefect, finite-size charge corrections, 10 runs: 2 s each on 4 vCPUs, summing to 20 s.", "Its runs, timed or not, include those on the perfect crystal, and the semilocal search for the defect's structures."]}}